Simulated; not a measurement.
{"formula": "Nb", "space_group": "Im-3m", "property": "phonon spectrum", "method": {"name": "harmonic phonons by finite displacements in r²SCAN", "program": "The DFT code for the forces and phonopy 4.13 for the interpolation, with our own scripts for the force constants and sums", "known_error": "In our tests on crystals that r²SCAN makes metals without moments, the entropy at 298 K was typically 2% from the measured one and at worst 13% too low (13 crystals), the highest optical frequency at Γ, without any longitudinal shift, typically 4% and at worst 14% (14), and the zone's boundary wasn't tested."}, "notes": ["The force constants are from frozen waves at 14 distinct wavevectors, on a superlattice that is at least 13 Å across.", "The electrons are smeared by 0.15 eV, which weakens any anomaly that comes from the Fermi surface.", "The sums over the modes are given whether or not the crystal survives to each temperature, and leave out anharmonicity, thermal expansion and the electrons' part.", "The k-points can move a metal's low modes far: in our tests a denser mesh raised one by half in one metal, and made a large imaginary one real in another.", "An instability that the Fermi surface causes between the calculated wavevectors could be missed, as could a weak one to a uniform strain.", "The Debye temperature is that of a Debye spectrum with the same mean frequency, and can lie far from the usual one, which rests on the sound waves.", "Wavevectors q are in the reciprocal axes of the conventional cell."], "caution": "Some of these results are doubtful; see the notes after them.", "structure": {"cell": {"a": 3.302}, "sites": [["Nb", "2a", 0, 0, 0]], "relaxed_in": "r²SCAN", "starting_structure": "a measured one from the Crystallography Open Database"}, "values": {"has_imaginary_modes": false, "highest_frequency_cm-1": 218, "frequencies_at_zone_boundary_cm-1": {"N": [136, 172, 172], "H": [218, 218, 218]}, "dispersion_cm-1": {"(ζ, 0, 0)": {"ζ = 0": [0, 0, 0], "ζ = 1/4": [16, 16, 125], "ζ = 1/2": [104, 104, 194], "ζ = 3/4": [182, 200, 200], "ζ = 1": [218, 218, 218]}, "(ζ, ζ, 0)": {"ζ = 0": [0, 0, 0], "ζ = 1/8": [24, 44, 80], "ζ = 1/4": [72, 94, 134], "ζ = 3/8*": [136, 140, 160], "ζ = 1/2": [136, 172, 172]}, "(ζ, ζ, ζ)": {"ζ = 0": [0, 0, 0], "ζ = 1/4": [80, 80, 155], "ζ = 1/2": [167, 167, 167], "ζ = 3/4": [120, 174, 174], "ζ = 1": [218, 218, 218]}}, "density_of_states": {"bin_width_cm-1": 20, "percent_of_modes": [1, 2, 3, 4, 6, 9, 24, 13, 15, 19, 3]}, "mean_frequency_cm-1": 141, "debye_temperature_of_the_mean_frequency_K": 270, "widest_gap_cm-1": 0, "zero_point_energy_meV_per_atom": 26.2, "vibrational_free_energy_meV_per_atom": {"50 K": 26, "100 K": 21, "200 K": -1, "298 K": -34, "600 K": -179, "1000 K": -431}, "vibrational_entropy_J_per_K_mol_atoms": {"50 K": 4.1, "100 K": 13.2, "200 K": 27.5, "298 K": 36.9, "600 K": 53.9, "1000 K": 66.6}, "isochoric_heat_capacity_J_per_K_mol_atoms": {"50 K": 8.2, "100 K": 17.7, "200 K": 22.8, "298 K": 23.9, "600 K": 24.7, "1000 K": 24.9}, "isochoric_specific_heat_at_298_K_J_per_g_K": 0.258, "mean_on_site_force_constant_N_per_m": {"Nb": 119}, "rms_displacement_along_one_axis_at_298_K_Å": null, "rms_displacement_along_one_axis_at_0_K_Å": null}, "measured": ["The measured heat capacity is 24.6 J/(K·mol of atoms), at 298 K, from a thermochemical table (quoted by the CRC Handbook of Chemistry and Physics, 2000).", "The measured standard entropy is 36.4 J/(K·mol of atoms), at 298 K, from a thermochemical table (quoted by the CRC Handbook of Chemistry and Physics, 2000).", "A measured heat capacity is at constant pressure, and so tends to lie above one at constant volume. It also includes any share of the spins and of the conduction electrons.", "A measured entropy includes any share of the spins and of the conduction electrons, and what expansion adds, which a value at a fixed volume leaves out.", "Measured: Debye temperature 276 K (bcc, calorimetric).", "Measured: Debye temperature 265 K (calorimetric, Debye fit near T = 0.3 theta).", "Measured: Debye temperature 277 K (calorimetric, low-temperature specific heat).", "Measured: heat capacity 25.1 J/(mol K) (bcc).", "Measured: heat capacity 25.3 J/(mol K) (bcc, 298 K).", "Measured: heat capacity 5.95 cal/(mol K) (A2, 298 K).", "Measured: standard entropy 36.27 J/(mol K) (298 K)."], "ground_state": {"method": "r²SCAN", "program": "dft", "energy_above_hull_meV_per_atom": 0, "magnetic_order": "none"}, "notes_on_the_results": {"notes": ["No mode is imaginary at the wavevectors that were calculated. Between them the interpolation dips to 20i cm⁻¹ in a few modes, which is probably its own error. Calculated directly at q = (1/8, 1/8, 0), where it gave 5i, the lowest mode is 24 cm⁻¹.", "The zone's boundary is listed only where a wave doubles the cell. The softest mode there moves the atoms mostly across the wavevector.", "The spectrum has no gap wider than 6 cm⁻¹.", "The displacements are unsettled and may be far off, and the sums at 50 to 200 K are less sure than the rest, since they rest on the longest waves, which the interpolation makes too soft.", "The dispersion's lines are in the reciprocal axes of the conventional cell, and run from Γ up to the wave that doubles the primitive cell. A point with * is interpolated, which is least sure for the lowest branches, and can make a real mode imaginary. Here the interpolation may well make the lowest modes too soft."]}, "run_times": {"this_property": ["r²SCAN single point, 4 runs: from 2 s (1 atom, 24×24×24 k-mesh) to 16 s (2 atoms, 6,912 k-points) on 4 vCPUs (AMD EPYC), summing to 26 s.", "r²SCAN single point, 14 runs: from 16 s (2 atoms, 6,912 k-points) to 1.9 min (8 atoms, 1,728 k-points) on 16 vCPUs, summing to 15 min.", "phonopy, phonon spectrum and thermal properties from given force constants (1 atom): 2 s on 4 vCPUs (AMD EPYC).", "phonopy, phonon density of states from given force constants (1 atom): 2 s on 4 vCPUs (AMD EPYC).", "phonopy, phonon dispersion from given force constants (1 atom): 2 s on 4 vCPUs (AMD EPYC).", "Together these used 4.1 vCPU-hours."]}}